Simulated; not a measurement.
{"material": "amorphous SiO₂/largely crystalline HfO₂ with an oxide layer of Po", "family": "dipole layers between amorphous silica and largely crystalline hafnia", "design": {"dopant": "Po", "codopant": null, "share": 50}, "added_cations_1e14_per_cm2": {"Po": 7.26}, "method": "Learned potentials made this structure. NEP89 quenched the two films, and PET-MAD relaxed them, and then, with every mass set to 25 u, melted the middle of the stack at 5000 K, held it at 3200 K for 4.5 ps, cooled it to 1400 K in 9 ps and then to 100 K, and relaxed it. r²SCAN at 500 eV (PAW, Γ point, dipole correction) then relaxed it for up to 12 steps, towards 0.12 eV/Å. Atoms tagged 0 stayed where the potentials put them, and those tagged 2 moved as one body. The undoped stacks' and crystalline oxides' values were calculated beforehand in the DFT code, with the same PAW files. A threshold shift is the vacuum step of a blank, which is the same stack with a layer of HfO₂, less this stack's.", "check_against_measurements": "This method missed its check: for six elements, differences between mean shifts were 0.32 V off, where 0.25 was allowed and predicting no change gives 0.44. That supports a large change's direction, and not its size. The other quantities are unchecked. No measured shift was compared for Po.", "limits": "There is no silicon channel, gate metal or fixed charge, and the layer was put at the interface by hand. The potentials have no explicit long-range electrostatics. PET-MAD's energies favour large dipoles more than r²SCAN's do, so it probably exaggerates differences between layers. The slab's free faces can set its gap. The melt's height is fixed by an assumed volume for each oxide, which the added thickness mostly repeats.", "note": "This is one small glass. Its step scatters from glass to glass by 0.6 to 1.2 V, depending on the layer, so only the mean of many is a prediction. A state's shares are as the DFT code divides it among the atoms, and another division would give other shares.", "zero_of_the_shifts": "The blank only adds HfO₂ to HfO₂, which should shift nothing, yet its vacuum step lies 0.26 ± 0.05 V from that of the stack with no layer, for an unknown cause. So the zero of these shifts is unsure by about that much, and those from the blank were mostly more negative than the measured ones.", "threshold_shift_of_all_cells_V": {"mean": -0.785, "standard_error": 0.059, "cells": 126, "mean_from_the_stack_with_no_layer": -0.517}, "r2SCAN": {"vacuum_step_hafnia_less_silica_eV": -0.566, "slab_gap_eV": 3.099, "highest_filled_state_shares": {"O": 0.95, "Si": 0.0, "Hf": 0.05, "Po": 0.0}, "lowest_empty_state_shares": {"O": 0.46, "Si": 0.01, "Hf": 0.02, "Po": 0.51}, "threshold_shift_V": -1.295, "largest_force_left_eV_per_angstrom": 1.136, "dopants": {"Po": {"effective_coordination_number": 3.81, "oxygen_bond_angstrom": 2.097, "share_of_its_oxygens_on_Si": 0.19, "share_of_its_oxygens_on_Hf": 0.38}}, "Si_O_Si_bridges": 46, "oxygens_on_one_Si": 4, "O_O_bonds": 0}, "structure_from_the_learned_potentials": {"cell_angstrom": [10.5, 10.5, 30.0], "elements": "O O O O Si O Si O O O O O Si O O Si Si Si O Si Si O O O Si O Si O O Si O O O Si O O O O O Si Si O O Si O O O O O Si Si O O O O O O Si Si O Si O O O Si Si O O Si O O Si O Hf Hf O O O O O O O O O O O O Hf O O Hf Hf O O O Hf Hf O O Hf O Hf Hf O Hf Hf Hf Hf O O Hf O Hf O O O O O O O O O O Hf O O O O Hf Hf Hf Hf O O O O Hf O Hf O O Hf O O O O O O O Po Po O O Po O Po Po O O O O Po O O Po O O Po", "tags": "010011110010000101000110111100010010000011101100100010111111000110101101212112222211122112221222111211121121112222121111211121222112122222212111111111111111111111111111", "positions_angstrom": [[7.958, 3.794, 7.804], [6.028, 8.487, 10.234], [5.118, 6.359, 5.504], [9.864, 5.05, 6.253], [2.946, 9.624, 9.766], [0.86, 2.812, 9.975], [3.296, 4.013, 11.093], [8.136, 0.68, 12.731], [9.252, 0.925, 7.955], [0.346, 1.408, 5.822], [4.762, 4.524, 11.546], [6.62, 9.999, 7.818], [1.799, 3.466, 8.766], [5.679, 4.941, 7.592], [5.818, 0.955, 5.645], [10.284, 7.718, 12.429], [1.825, 1.175, 6.5], [5.096, 8.849, 11.56], [1.164, 7.209, 6.71], [4.845, 2.131, 6.195], [5.746, 4.946, 5.96], [6.496, 3.648, 9.837], [1.104, 3.927, 13.434], [1.703, 10.051, 6.505], [0.847, 1.317, 10.662], [2.115, 5.089, 11.31], [8.508, 5.801, 11.655], [7.3, 4.81, 12.074], [5.318, 7.782, 7.833], [0.31, 5.913, 7.284], [3.46, 8.271, 6.159], [9.044, 9.721, 16.025], [8.858, 8.914, 8.984], [5.643, 9.071, 8.767], [3.498, 8.84, 11.093], [2.117, 8.838, 8.584], [7.311, 4.863, 5.495], [4.976, 3.59, 5.443], [1.847, 2.175, 7.788], [2.095, 8.552, 6.985], [9.338, 7.476, 9.571], [0.026, 9.064, 13.244], [7.531, 0.558, 10.134], [9.296, 1.217, 6.326], [2.114, 9.517, 18.907], [3.245, 3.711, 9.49], [4.357, 10.012, 9.084], [9.771, 6.56, 8.31], [8.207, 6.484, 10.219], [6.4, 3.652, 8.276], [5.002, 7.804, 6.233], [8.697, 2.614, 5.749], [10.419, 7.8, 10.772], [8.28, 0.032, 5.776], [10.065, 0.424, 10.312], [10.039, 1.693, 14.884], [9.884, 4.873, 11.65], [8.868, 0.051, 9.29], [6.926, 0.802, 11.639], [0.886, 6.605, 12.944], [6.719, 10.214, 6.18], [3.318, 1.574, 5.922], [5.481, 2.404, 7.705], [0.783, 1.576, 12.29], [1.853, 2.471, 13.16], [8.514, 4.124, 6.307], [2.14, 0.441, 10.236], [6.064, 8.851, 5.556], [6.208, 3.852, 11.372], [5.247, 7.877, 12.803], [1.253, 4.799, 8.017], [0.858, 5.119, 12.329], [6.28, 2.448, 22.733], [8.725, 9.45, 20.421], [7.744, 2.445, 24.126], [6.3, 4.312, 17.082], [10.141, 4.135, 20.853], [1.026, 5.948, 22.736], [1.027, 9.452, 22.733], [1.029, 2.451, 22.743], [9.002, 9.461, 22.535], [3.791, 7.702, 24.492], [4.996, 1.839, 15.909], [0.674, 0.68, 17.084], [7.366, 9.57, 18.844], [6.597, 4.193, 24.555], [3.754, 9.462, 22.536], [0.879, 7.803, 19.136], [4.67, 6.011, 15.066], [3.789, 4.2, 24.502], [5.167, 7.696, 23.026], [7.749, 5.945, 24.124], [7.388, 2.263, 15.053], [1.352, 7.701, 24.545], [9.005, 2.449, 22.544], [5.161, 0.698, 23.025], [6.198, 4.21, 19.118], [4.88, 9.492, 18.917], [7.335, 2.349, 18.861], [10.411, 0.701, 23.028], [4.909, 0.707, 20.91], [3.521, 9.429, 20.394], [0.944, 0.664, 19.253], [6.602, 7.696, 24.551], [8.777, 5.975, 20.4], [6.162, 0.695, 19.326], [7.749, 9.45, 24.122], [3.498, 2.478, 20.402], [7.603, 0.703, 20.777], [10.154, 0.719, 20.871], [2.499, 5.948, 24.122], [6.276, 9.447, 22.736], [2.498, 2.449, 24.13], [9.037, 4.2, 24.499], [4.816, 2.384, 18.876], [1.345, 0.698, 24.554], [2.415, 0.731, 20.694], [10.264, 5.985, 19.024], [2.357, 4.246, 20.545], [4.907, 4.161, 20.853], [9.036, 0.697, 24.5], [10.139, 7.744, 20.891], [4.899, 7.721, 20.862], [6.177, 7.729, 19.09], [6.594, 0.698, 24.551], [4.962, 5.96, 18.98], [3.787, 0.701, 24.498], [1.348, 4.202, 24.557], [10.414, 7.701, 23.023], [8.717, 2.448, 20.425], [3.586, 5.921, 20.392], [10.413, 4.198, 23.031], [6.239, 7.562, 16.995], [9.004, 5.951, 22.539], [9.041, 7.702, 24.492], [3.756, 5.946, 22.539], [2.498, 9.453, 24.12], [3.754, 2.453, 22.544], [5.161, 4.194, 23.03], [7.464, 5.967, 18.821], [6.278, 5.944, 22.74], [0.837, 4.14, 19.133], [7.618, 7.718, 20.592], [3.444, 3.953, 16.251], [2.098, 2.418, 18.808], [10.112, 9.447, 18.95], [1.175, 7.64, 17.076], [8.818, 7.024, 12.649], [0.706, 4.296, 17.003], [3.099, 1.981, 16.492], [8.714, 2.491, 13.577], [5.648, 10.365, 11.933], [3.046, 2.746, 12.079], [0.317, 8.902, 15.401], [2.397, 1.785, 14.486], [8.051, 6.479, 16.187], [5.28, 7.888, 14.986], [9.886, 7.135, 15.225], [7.23, 7.595, 14.655], [7.711, 4.904, 14.911], [6.41, 2.356, 11.984], [2.056, 5.668, 16.482], [7.634, 4.204, 20.6], [2.386, 7.593, 20.486], [9.247, 1.171, 16.737], [10.05, 2.414, 18.862], [2.311, 5.751, 18.52], [5.786, 3.856, 15.265]]}, "structure_after_r2SCAN": {"cell_angstrom": [10.5, 10.5, 30.0], "elements": "O O O O Si O Si O O O O O Si O O Si Si Si O Si Si O O O Si O Si O O Si O O O Si O O O O O Si Si O O Si O O O O O Si Si O O O O O O Si Si O Si O O O Si Si O O Si O O Si O Hf Hf O O O O O O O O O O O O Hf O O Hf Hf O O O Hf Hf O O Hf O Hf Hf O Hf Hf Hf Hf O O Hf O Hf O O O O O O O O O O Hf O O O O Hf Hf Hf Hf O O O O Hf O Hf O O Hf O O O O O O O Po Po O O Po O Po Po O O O O Po O O Po O O Po", "tags": "010011110010000101000110111100010010000011101100100010111111000110101101212112222211122112221222111211121121112222121111211121222112122222212111111111111111111111111111", "positions_angstrom": [[7.958, 3.794, 7.804], [6.007, 8.474, 10.235], [5.118, 6.359, 5.504], [9.864, 5.05, 6.253], [2.942, 9.63, 9.762], [0.853, 2.809, 9.963], [3.278, 4.032, 11.111], [8.151, 0.636, 12.657], [9.252, 0.925, 7.955], [0.346, 1.408, 5.822], [4.752, 4.51, 11.556], [6.62, 9.999, 7.818], [1.799, 3.466, 8.766], [5.679, 4.941, 7.592], [5.818, 0.955, 5.645], [10.232, 7.703, 12.449], [1.825, 1.175, 6.5], [5.067, 8.836, 11.563], [1.164, 7.209, 6.71], [4.845, 2.131, 6.195], [5.746, 4.946, 5.96], [6.47, 3.62, 9.833], [1.076, 3.914, 13.447], [1.703, 10.051, 6.505], [0.831, 1.311, 10.649], [2.101, 5.111, 11.356], [8.482, 5.789, 11.648], [7.29, 4.788, 12.038], [5.318, 7.782, 7.833], [0.31, 5.913, 7.284], [3.46, 8.271, 6.159], [8.744, 9.65, 15.886], [8.858, 8.914, 8.984], [5.643, 9.071, 8.767], [3.473, 8.832, 11.08], [2.117, 8.838, 8.584], [7.311, 4.863, 5.495], [4.976, 3.59, 5.443], [1.847, 2.175, 7.788], [2.095, 8.552, 6.985], [9.328, 7.477, 9.572], [-0.076, 8.989, 13.362], [7.5, 0.559, 10.1], [9.296, 1.217, 6.326], [1.99, 9.175, 18.845], [3.227, 3.74, 9.506], [4.357, 10.012, 9.084], [9.771, 6.56, 8.31], [8.2, 6.485, 10.214], [6.4, 3.652, 8.276], [5.002, 7.804, 6.233], [8.697, 2.614, 5.749], [10.394, 7.798, 10.799], [8.28, 0.032, 5.776], [10.058, 0.414, 10.294], [9.875, 1.823, 15.083], [9.874, 4.886, 11.655], [8.85, 0.054, 9.286], [6.928, 0.77, 11.641], [0.819, 6.59, 13.017], [6.719, 10.214, 6.18], [3.318, 1.574, 5.922], [5.481, 2.404, 7.705], [0.766, 1.562, 12.268], [1.811, 2.459, 13.138], [8.514, 4.124, 6.307], [2.132, 0.445, 10.222], [6.064, 8.851, 5.556], [6.193, 3.827, 11.368], [5.166, 7.861, 12.811], [1.253, 4.799, 8.017], [0.832, 5.116, 12.361], [6.124, 2.101, 22.675], [8.596, 9.101, 20.365], [7.589, 2.099, 24.068], [6.258, 4.007, 16.961], [9.985, 3.807, 20.781], [0.871, 5.602, 22.678], [0.872, 9.106, 22.675], [0.874, 2.104, 22.685], [8.847, 9.114, 22.477], [3.635, 7.355, 24.434], [4.784, 1.411, 16.059], [0.458, 0.348, 17.059], [7.244, 9.24, 18.798], [6.441, 3.847, 24.497], [3.598, 9.116, 22.478], [0.775, 7.434, 19.066], [4.08, 5.955, 15.154], [3.634, 3.853, 24.445], [5.011, 7.35, 22.968], [7.594, 5.598, 24.067], [7.078, 1.708, 14.934], [1.196, 7.354, 24.487], [8.85, 2.102, 22.486], [5.005, 0.352, 22.967], [6.054, 3.862, 19.064], [4.749, 9.144, 18.847], [7.215, 2.009, 18.778], [10.255, 0.354, 22.97], [4.752, 0.353, 20.839], [3.386, 9.085, 20.341], [0.788, 0.292, 19.207], [6.447, 7.349, 24.493], [8.662, 5.624, 20.342], [6.028, 0.352, 19.272], [7.594, 9.103, 24.064], [3.367, 2.132, 20.364], [7.451, 0.37, 20.717], [9.989, 0.363, 20.801], [2.344, 5.602, 24.064], [6.121, 9.101, 22.678], [2.342, 2.103, 24.072], [8.881, 3.853, 24.441], [4.688, 2.062, 18.844], [1.19, 0.351, 24.496], [2.256, 0.396, 20.635], [10.13, 5.625, 18.934], [2.215, 3.886, 20.471], [4.762, 3.831, 20.784], [8.881, 0.351, 24.442], [9.994, 7.379, 20.813], [4.757, 7.378, 20.784], [6.063, 7.4, 19.035], [6.438, 0.352, 24.493], [4.851, 5.62, 18.901], [3.632, 0.354, 24.441], [1.193, 3.855, 24.499], [10.259, 7.354, 22.965], [8.57, 2.114, 20.385], [3.46, 5.586, 20.33], [10.258, 3.851, 22.973], [6.258, 7.241, 16.936], [8.848, 5.604, 22.481], [8.886, 7.355, 24.434], [3.601, 5.599, 22.481], [2.343, 9.106, 24.062], [3.599, 2.106, 22.486], [5.006, 3.848, 22.972], [7.364, 5.597, 18.738], [6.122, 5.597, 22.682], [0.712, 3.816, 19.067], [7.479, 7.361, 20.522], [3.428, 3.642, 16.398], [1.991, 2.049, 18.714], [9.978, 9.072, 18.878], [1.11, 7.302, 17.008], [8.766, 7.013, 12.655], [0.707, 3.92, 16.95], [2.809, 1.741, 16.518], [8.554, 2.504, 13.715], [5.62, 10.352, 11.916], [3.021, 2.755, 12.08], [-0.008, 8.641, 15.486], [2.362, 1.77, 14.462], [7.762, 5.856, 16.202], [5.153, 7.594, 14.939], [9.472, 6.949, 15.454], [6.848, 6.552, 14.489], [7.769, 4.141, 14.804], [6.375, 2.335, 11.991], [2.02, 5.396, 16.458], [7.469, 3.86, 20.544], [2.253, 7.257, 20.445], [9.054, 0.975, 16.765], [9.922, 2.088, 18.826], [2.203, 5.468, 18.502], [5.622, 3.159, 15.288]]}, "run_times": ["melt and quench of 2 cells with the learned potential PET-MAD, 64 runs (168 atoms): 2,073 to 5,626 s each on 4 vCPUs (AMD EPYC, Intel Xeon).", "r²SCAN relaxation, 128 runs (168 atoms): 518 to 2,267 s each on 16 vCPUs (AMD EPYC, Intel Xeon).", "HSE06 single point, 4 runs (168 atoms): 678 to 897 s each on 16 vCPUs (AMD EPYC)."]}